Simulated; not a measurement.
{"formula": "Ca2InAlSe5", "space_group": "Cmc2_1", "property": "lattice thermal conductivity", "of": {"temperature_K": 300}, "method": {"name": "the phonons' Boltzmann equation with three-phonon, four-phonon and isotope scattering, and wave-like tunnelling between branches, on forces from r²SCAN+rVV10", "program": "The DFT code, phono3py 4.13 and FourPhonon 1.3, with our own scripts for the force constants", "known_error": "In our test of r²SCAN near 300 K on 44 crystals that are bonded in three dimensions, it lay typically 13% above single crystals' measured values and 50% above polycrystals', and one in ten was off by a factor of 2."}, "notes": ["The crystal is taken as perfectly ordered, and any mixing of its elements on one kind of site, as in a solid solution, would usually lower the conductivity, and greatly if their masses differ widely.", "The conductivity is a mean over directions, for the perfect lattice as it is at 0 K, whether or not that survives to this temperature.", "The force constants were fitted to the forces in 78 randomly displaced supercells, with Born charges found by perturbation theory with r²SCAN.", "The strongest bonds set the cubic forces' share, which says little of a loosely held atom.", "The carriers' medians are weighted by the heat that each mode carries, and that of the free path needn't be the product of the other two. These medians follow whichever modes still carry the heat, so more scattering can raise them.", "The carriers' speed along a direction is only its part that way, and the figures that name no direction are of the mean.", "Branches are counted from the lowest at each wavevector.", "The phonons' mesh has 390 wavevectors, and a listed mode's share of the heat is that of all its equivalent wavevectors together. The modes nearest Γ also stand for the longer waves that the mesh misses, so their shares, and those of the lowest frequencies, depend on the mesh. The four-phonon rates are sampled at random, so the lifetime and share of a mode that is scattered mostly that way can be far off.", "Tunnelling between branches is in the conductivity, and is left out of the shares of the heat and of the medians.", "An element's sites are numbered in the order in which the structure lists them.", "Wavevectors q are in the reciprocal axes of the conventional cell. After ≡ comes the shortest equivalent one.", "The remaining notes are on the crystal's structure and ground state.", "The gap in r²SCAN+rVV10 is typically 20 to 30% too narrow, by our tests."], "values": {"conductivity_W_per_m_K": 1.0, "conductivity_by_axis_W_per_m_K": {"a": 1.8, "b": 0.54, "c": 0.69}, "isotopically_pure_conductivity_W_per_m_K": 1.0, "conductivity_in_100_nm_grains_W_per_m_K": 0.9, "conductivity_by_axis_within_one_100_nm_grain_W_per_m_K": {"a": 1.6, "b": 0.48, "c": 0.61}, "frequency_below_which_heat_is_carried_in_100_nm_grains_cm-1": {"50%": 56, "90%": 167}, "percent_of_heat_by_the_lowest_three_branches_in_100_nm_grains": 42, "lattice_thermal_diffusivity_mm2_per_s": 0.62, "isochoric_heat_capacity_MJ_per_m3_K": 1.61, "heat_carriers": {"median_free_path_nm": 3.9, "median_speed_km_per_s": 1.5, "median_lifetime_ps": 2.7, "percent_of_heat_capacity_that_carries_half_the_heat": 2.7}, "heat_carriers_along_the_best_direction": {"median_speed_km_per_s": 1.3, "median_lifetime_ps": 2.3, "percent_of_heat_capacity_that_carries_half_the_heat": 3.7}, "heat_carriers_along_the_worst_direction": {"median_speed_km_per_s": 1.3, "median_lifetime_ps": 6.7, "percent_of_heat_capacity_that_carries_half_the_heat": 0.2}, "frequency_below_which_heat_is_carried_cm-1": {"50%": 47, "90%": 156}, "percent_of_heat_by_frequency_cm-1": {"0 to 25": 23, "25 to 50": 29, "50 to 75": 14, "75 to 100": 11, "100 to 125": 10, "125 to 150": 3, "150 to 175": 2, "175 to 200": 2, "200 to 225": 2, "over 225": 5}, "percent_of_heat_by_branch": {"1": 17, "2": 18, "3": 13, "4": 6, "5": 4, "6": 3, "7 to 54": 39}, "modes_that_carry_the_most_heat": [{"branch": 3, "at": "q = (1/13, 0, 0)", "equivalent_wavevectors": 2, "frequency_cm-1": 31, "speed_km_per_s": 4.4, "lifetime_ps": 12, "percent_of_heat": 3.2}, {"branch": 1, "at": "q = (1/13, 0, 0)", "equivalent_wavevectors": 2, "frequency_cm-1": 14, "speed_km_per_s": 2.2, "lifetime_ps": 34, "percent_of_heat": 2.3}, {"branch": 2, "at": "q = (1/13, 1/3, 1/5)", "equivalent_wavevectors": 8, "frequency_cm-1": 26, "speed_km_per_s": 2.2, "lifetime_ps": 12, "percent_of_heat": 2.2}, {"branch": 1, "at": "q = (0, 0, 1/5)", "equivalent_wavevectors": 2, "frequency_cm-1": 11, "speed_km_per_s": 2.1, "lifetime_ps": 37, "percent_of_heat": 1.7}, {"branch": 1, "at": "q = (1/13, 0, 1/5)", "equivalent_wavevectors": 4, "frequency_cm-1": 18, "speed_km_per_s": 2.0, "lifetime_ps": 18, "percent_of_heat": 1.7}, {"branch": 2, "at": "q = (1/13, 0, 1/5)", "equivalent_wavevectors": 4, "frequency_cm-1": 19, "speed_km_per_s": 2.1, "lifetime_ps": 17, "percent_of_heat": 1.7}, {"branch": 2, "at": "q = (0, 0, 1/5)", "equivalent_wavevectors": 2, "frequency_cm-1": 14, "speed_km_per_s": 2.5, "lifetime_ps": 26, "percent_of_heat": 1.7}, {"branch": 3, "at": "q = (0, 0, 1/5)", "equivalent_wavevectors": 2, "frequency_cm-1": 19, "speed_km_per_s": 3.3, "lifetime_ps": 14, "percent_of_heat": 1.6}], "heat_capacity_weighted_anharmonic_linewidth_percent_of_frequency": 3.6, "cubic_forces_at_classical_thermal_displacements_percent_of_harmonic": 20, "four_phonon_percent_of_heat_carrying_phonons_scattering": 15, "tunnelling_percent_of_conductivity": 26}, "structure": {"cell": {"a": 3.936, "b": 17.817, "c": 12.493}, "sites": [["Ca", "4a", 0, 0.1085, 0], ["Ca", "4a", 0, 0.1259, 0.3525], ["In", "4a", 0, 0.2141, 0.6382], ["Al", "4a", 0, 0.4402, 0.2378], ["Se", "4a", 0, 0.0447, 0.628], ["Se", "4a", 0, 0.2821, 0.9887], ["Se", "4a", 0, 0.3114, 0.2929], ["Se", "4a", 0, 0.3608, 0.6705], ["Se", "4a", 0, 0.5026, 0.4018]], "relaxed_in": "r²SCAN+rVV10", "starting_structure": "a calculated one from the Alexandria database"}, "ground_state": {"method": "r²SCAN+rVV10", "program": "dft", "energy_above_hull_meV_per_atom": 36, "magnetic_order": "none"}, "notes_on_the_results": {"notes": ["The conductivity would be 16% higher without four-phonon scattering, and 2% lower in the relaxation-time approximation.", "Our own correction for the longest sound waves, which phono3py's mesh samples poorly, gives 9% of the conductivity.", "The grains' walls are taken to scatter every phonon. The conductivity in grains includes 0.26 W/(m K) of tunnelling, which was calculated again with the walls' scattering added to the modes' widths. The values by axis within one grain include tunnelling.", "Tunnelling isn't calculated again for the mean values without four-phonon scattering and with one isotope of each element, but is held at 0.25 W/(m K).", "By the fitted force constants, the lowest optical mode at Γ is 35 cm⁻¹, with 57% of its kinetic energy on Se (18% on Se4 and 17% on Se1), 28% on In and 12% on Ca; and the lowest mode of the waves that double the cell, at the zone-boundary point q = (1, 0, 0) ≡ (0, 1, 0), is 25 cm⁻¹, with 64% of its kinetic energy on Se (20% on Se4 and 18% on Se5) and 23% on Ca (14% on Ca1). Under 40 cm⁻¹ the fit can be off by tens of cm⁻¹, and can hide a weak instability. A mode can be low because its atoms are heavy, so these shares needn't show which atom is held most loosely.", "A separate calculation of its harmonic spectrum, by frozen waves, found no imaginary mode at its own wavevectors."]}, "run_times": {"this_property": ["Drawing of randomly displaced supercells: 2 s on 4 vCPUs (AMD EPYC).", "r²SCAN+rVV10 single point, 82 runs: from 11 s (54 atoms, 2×2×2 k-mesh) to 2.1 min (90 atoms, 12 k-points) on 16 vCPUs, summing to 44 min.", "r²SCAN DFPT permittivity and Born charges with their ground state (18 atoms, 40 k-points, 120-point k-mesh for the density and further k-points of its own for the field's response): 2.6 min on 16 vCPUs (Intel Xeon).", "phono3py and FourPhonon, phonon Boltzmann transport with three-phonon scattering and randomly sampled four-phonon processes, after a fit of force constants to given forces (18 atoms, 390 three-phonon q-points): 4.7 min on 16 vCPUs (AMD EPYC).", "Together these used 14 vCPU-hours."]}}